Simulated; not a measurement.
{"formula": "Cs2K2B10O17", "space_group": "C2/c", "property": "relaxed structure and formation energy", "method": {"name": "r²SCAN", "program": "dft", "known_error": "On oxides and halides in our tests, it missed measured formation enthalpies by 0.07 eV per atom and volumes by 1% on average. Its competing phases and elements may have used any of our builds. Put on one zero, their energies agreed within 0.13 meV per atom in nine of ten, but about one magnetic run in fifty ended in another state."}, "notes": ["A learned potential took the relaxation's first steps, and DFT finished it. No distortion of lower symmetry was looked for, except any that an order of spins or orbitals brings, so the crystal may be unstable against one.", "The hull is built from a list of measured and predicted phases of these elements, in the same method. Most of those were relaxed by a learned potential and then loosely by DFT, which in a few left the potential's cell as it was.", "A label such as B1 counts that element's sites, in the structure's order.", "The formation energy is relative to bcc Cs, bcc K, α-rhombohedral B and O₂ molecules.", "The gap in r²SCAN is typically 20 to 30% too narrow, by our tests."], "structure": {"cell": {"a": 22.741, "b": 6.627, "c": 11.321, "beta": 103}, "sites": [["Cs", "8f", 0.058, 0.1916, 0.0954], ["K", "8f", 0.2292, 0.0801, 0.1728], ["B", "8f", 0.0519, 0.3189, 0.7342], ["B", "8f", 0.1362, 0.3171, 0.6294], ["B", "8f", 0.1458, 0.1513, 0.8377], ["B", "8f", 0.1525, 0.2084, 0.4262], ["B", "8f", 0.1681, 0.4422, 0.9855], ["O", "4e", 0, 0.5853, 0.25], ["O", "8f", 0.0731, 0.366, 0.6347], ["O", "8f", 0.0794, 0.1837, 0.8193], ["O", "8f", 0.1343, 0.168, 0.5297], ["O", "8f", 0.1584, 0.0677, 0.343], ["O", "8f", 0.1643, 0.491, 0.1006], ["O", "8f", 0.1666, 0.4066, 0.3997], ["O", "8f", 0.1694, 0.2337, 0.7406], ["O", "8f", 0.1743, 0.2454, 0.9563]], "relaxed_in": "r²SCAN", "before_relaxation": {"source": "a measured one from the Crystallography Open Database", "space_group": "C2/c", "cell": {"a": 22.547, "b": 6.614, "c": 11.288, "beta": 103.25}, "sites": [["Cs", "8f", 0.0544, 0.191, 0.0936], ["K", "8f", 0.2288, 0.0819, 0.1745], ["B", "8f", 0.052, 0.323, 0.736], ["B", "8f", 0.136, 0.314, 0.629], ["B", "8f", 0.146, 0.152, 0.838], ["B", "8f", 0.149, 0.213, 0.426], ["B", "8f", 0.166, 0.443, 0.985], ["O", "4e", 0, 0.568, 0.25], ["O", "8f", 0.0731, 0.371, 0.633], ["O", "8f", 0.0788, 0.189, 0.818], ["O", "8f", 0.1312, 0.168, 0.529], ["O", "8f", 0.1546, 0.07, 0.34], ["O", "8f", 0.1647, 0.488, 0.101], ["O", "8f", 0.1663, 0.407, 0.401], ["O", "8f", 0.1679, 0.236, 0.738], ["O", "8f", 0.1739, 0.247, 0.955]]}}, "values": {"formation_energy_eV_per_atom": -2.582, "energy_above_hull_meV_per_atom": 1, "cohesive_energy_eV_per_atom": 6.24, "band_gap_eV": 5.26, "gap_is_direct": false, "least_direct_gap_eV": 5.29, "density_g_per_cm3": 2.89, "volume_Å3_per_atom": 13.41, "magnetic_order": "none", "dimensions_of_bonding": 3, "is_polar": false, "nearest_neighbours_Å": {"B–O": 1.35, "K–O": 2.6, "Cs–O": 2.97}, "neighbours": {"Cs": "10 O at 2.97 to 3.73 Å [1 more O at 3.90 Å]", "K": "9 O at 2.60 to 3.16 Å", "B1, B4 and B5": "3 O at 1.35 to 1.40 Å", "B2 and B3": "4 O at 1.43 to 1.49 Å", "O1 and O3": "2 B at 1.36 to 1.49 Å (119 to 126° apart) and 2 Cs at 3.27 to 3.56 Å", "O2": "2 B at 1.36 and 1.49 Å (121° apart) and 3 Cs (1 at 2.97, 1 at 3.68 and 1 at 3.73 Å)", "O4 and O5": "2 B at 1.35 to 1.49 Å (124 to 131° apart), 1 K at 2.78 to 2.90 Å and 1 Cs at 3.13 to 3.30 Å", "O6": "2 B at 1.36 and 1.49 Å (122° apart), 1 Cs at 3.12 Å and 2 K at 3.12 and 3.16 Å", "O7": "2 B at 1.39 and 1.40 Å (120° apart) and 1 K at 2.91 Å", "O8": "2 B at 1.43 and 1.44 Å (127° apart) and 2 K at 2.60 and 2.69 Å", "O9": "2 B at 1.36 and 1.49 Å (125° apart), 2 K at 2.72 and 3.12 Å and 1 Cs at 3.39 Å"}, "shortest_distances_of_other_pairs_Å": {"K–B": 3.25, "Cs–B": 3.46, "K–K": 3.77, "Cs–K": 3.87, "Cs–Cs": 3.94}, "lowest_mixture_of_other_formulas": [{"formula": "CsB3O5", "space_group": "P2_12_12_1", "share_of_atoms": 0.581, "formation_energy_eV_per_atom": -2.592, "structure_is_from": "the Materials Project"}, {"formula": "K2B4O7", "space_group": "P-1", "share_of_atoms": 0.419, "formation_energy_eV_per_atom": -2.569, "structure_is_from": "the Materials Project"}], "energy_above_that_mixture_meV_per_atom": 1}, "measured": ["Measured at an unlisted temperature: a = 22.547 Å, b = 6.614 Å, c = 11.288 Å and β = 103.25° (Tu and Keszler, Inorganic Chemistry, 1996; COD 4331449). The relaxed volume is 1.5% larger. In the measured cell, the relaxed fractional coordinates put every atom within 0.12 Å of its measured place.", "Measured: volume 13.21 Å³/atom (diffraction)."], "notes_on_the_results": {"notes": ["Through their 3 O, B1, B4 and B5 each share corners with 3 B (B–O–B 119 to 131°). Through their 4 O, B2 and B3 each share corners with 4 B (B–O–B 119 to 131°). That count leaves out Cs and K.", "No other structure of this formula was found to lie lower.", "The relaxed crystal is itself among the listed phases, one from the Materials Project, and the Materials Project or the COD lists a sample in its space group.", "No moments survive from a start with parallel spins.", "The band gap is indirect, from the zone-boundary point k = (1, 0, 0) to Γ. At their nearest, the two edges' k-points lie 0.28 Å⁻¹ apart. The least direct gap lies at Γ. Here k is in the reciprocal axes of the conventional cell."]}, "run_times": {"relaxation_and_ground_state": ["The learned potential PET-MAD, first guess at the structure, which DFT may not use (62 atoms): 27 s on 4 vCPUs (AMD EPYC).", "r²SCAN single point, 2 runs (62 atoms): 16 s (12 k-points, spin-polarised) and 28 s (60 k-points) on 16 vCPUs (AMD EPYC).", "r²SCAN relaxation (62 atoms, 12 k-points, 7 steps): 19 s on 16 vCPUs (AMD EPYC).", "r²SCAN single point with band energies, 2 runs (62 atoms, 12 k-points): 20 s (bands at 11 k-points) and 32 s (bands at 49 k-points) on 16 vCPUs (AMD EPYC).", "Together these used 32 vCPU-minutes."]}}